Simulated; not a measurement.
{"formula": "LaRh3C", "space_group": "Pm-3m", "property": "plasma frequency and Fermi velocity", "method": {"name": "r²SCAN", "program": "The DFT code and BoltzTraP2 26.3.1", "known_error": "In our tests on 28 metals, its plasma frequencies missed the measured ones by 13% in the median and were mostly too high, most of all in the magnets Fe and FeSn, at 1.7 and 2.6 times the measured."}, "notes": ["BoltzTraP2 interpolated the bands from 650 irreducible k-points. The sums over the Fermi surface are at 300 K, without spin–orbit coupling. The plasma frequency is Drude's, unscreened. All electrons are taken to have one mean free path λ, which isn't calculated. Correlations that make electrons heavier are left out."], "values": {"plasma_frequency_eV": 2.99, "rms_fermi_velocity_1e5_m_per_s": 5.46, "resistivity_times_mean_free_path_1e-16_ohm_m2": 34.0}, "structure": {"cell": {"a": 4.233}, "sites": [["La", "1a", 0, 0, 0], ["Rh", "3c", 0, 0.5, 0.5], ["C", "1b", 0.5, 0.5, 0.5]], "relaxed_in": "r²SCAN", "starting_structure": "a calculated one from the Materials Project"}, "ground_state": {"method": "r²SCAN", "program": "dft", "energy_above_hull_meV_per_atom": 32, "magnetic_order": "none"}, "notes_on_the_results": {"notes": ["On their own k-mesh, these sums have 0.17 states per eV and atom at the Fermi level."]}, "run_times": {"this_property": ["r²SCAN single point with band energies, 6 runs (5 atoms, 9×9×9 k-mesh): from 6 s (bands at 56 k-points) to 13 s (bands at 320 k-points) on 4 vCPUs (AMD EPYC), summing to 59 s.", "r²SCAN single point with band energies (5 atoms, 9×9×9 k-mesh, bands at 650 k-points): 7 s on 16 vCPUs (AMD EPYC).", "BoltzTraP2, band interpolation and Boltzmann transport, 4 runs (5 atoms, 4 bands): from 8 s (56 irreducible k-points) to 16 s (650 irreducible k-points) on 4 vCPUs (AMD EPYC), summing to 40 s.", "Together these used 8.5 vCPU-minutes."]}}